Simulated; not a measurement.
{"formula": "AuSb2H4F16", "space_group": "P-1", "property": "effective masses", "method": {"name": "r²SCAN+rVV10 without spin–orbit coupling or phonons, as the bare bands' conductivity masses, averaged over each edge's carriers at 300 K", "program": "The DFT code and BoltzTraP2 26.3.1"}, "notes": ["A carrier's mass is the harmonic mean over directions.", "The distance to the next band is the least at one k-point, among the states within 0.1 eV of the edge.", "A density-of-states mass is that of one band with both spins which would hold as many carriers.", "Spin–orbit coupling on its heavy atoms can change the masses markedly.", "The moments are held in their order, which a real crystal may have lost at 300 K. Another order, even of nearly the same energy, can halve or double a heavy mass.", "Values are capped at 50 mₑ. A heavier mass is only rough, and the interpolation's noise can make it far too light.", "Coordinates of k are in the reciprocal axes of the conventional cell.", "The remaining notes are on the crystal's structure and ground state.", "Without a U, the gap in r²SCAN+rVV10 of a compound with moments on an open d shell can be several times too narrow.", "With spin–orbit coupling a gap in r²SCAN+rVV10 is usually too narrow, so it needn't be nearer the real one than the gap without.", "r²SCAN+rVV10 can choose the wrong magnetic order, or give one to a crystal that really has none."], "caution": "Some of these results are doubtful; see the notes after them.", "structure": {"cell": {"a": 5.509, "b": 5.492, "c": 9.115, "alpha": 90.09, "beta": 84.5, "gamma": 87.93}, "sites": [["Au", "1a", 0, 0, 0], ["Sb", "2i", 0.4249, 0.2932, 0.7383], ["H", "2i", 0.0871, 0.2545, 0.462], ["H", "2i", 0.123, 0.2276, 0.2457], ["F", "2i", 0.0043, 0.7224, 0.6227], ["F", "2i", 0.1767, 0.233, 0.6109], ["F", "2i", 0.208, 0.1891, 0.1451], ["F", "2i", 0.1818, 0.4561, 0.8652], ["F", "2i", 0.3093, -0.0075, 0.8385], ["F", "2i", 0.3492, 0.6878, 0.1202], ["F", "2i", 0.3535, 0.9015, 0.3828], ["F", "2i", 0.4783, 0.4186, 0.3554]], "relaxed_in": "r²SCAN+rVV10", "starting_structure": "a measured one from the Crystallography Open Database"}, "values": {"electron_mass_mₑ": 31, "electron_masses_by_direction_mₑ": {"at 3° from a": 11, "at 3° from the normal to the ac plane": "over 50", "at 2° from the normal to the ab plane": "over 50"}, "electron_density_of_states_mass_mₑ": 11, "effective_density_of_conduction_states_at_300_K_per_cm3": 9.4e+20, "conduction_bottom_at": "zone-boundary point k = (0.5, 0, 0.5)", "distance_to_the_next_conduction_band_of_its_spin_eV": 2.05, "distance_to_the_conduction_bottom_of_the_other_spin_eV": 1.98, "hole_mass_mₑ": 26, "hole_masses_by_direction_mₑ": {"at 2° from a": 9.3, "at 8° from the normal to the ab plane": "over 50", "at 8° from the normal to the ac plane": "over 50"}, "hole_density_of_states_mass_mₑ": 11, "effective_density_of_valence_states_at_300_K_per_cm3": 9.1e+20, "valence_top_at": "Γ", "distance_to_the_next_valence_band_of_its_spin_eV": 0.79, "distance_to_the_valence_top_of_the_other_spin_eV": 0.59}, "ground_state": {"method": "r²SCAN+rVV10", "program": "dft", "energy_above_hull_meV_per_atom": 0, "magnetic_order": "ferromagnetic", "kind_of_order_is_decided_in_this_method": false}, "notes_on_the_results": {"notes": ["Electrons, whose edge lies at the zone-boundary point k = (0.5, 0, 0.5): 11.1 mₑ at 3° from a, 180 at 3° from the normal to the ac plane and 1200 at 2° from the normal to the ab plane, with a harmonic mean of 31.2. Their density-of-states mass, that of one band with both spins which would hold as many carriers as all their valleys do, is 11.2 mₑ. At the edge's own wavevector, the next band of its spin lies 3.25 eV higher. Among the states within 0.1 eV of the edge, that vertical distance falls to about 2.05 eV. The other spin's edge lies about 1.98 eV higher.", "Holes, whose edge lies at Γ: 9.34 mₑ at 2° from a, 250 at 8° from the normal to the ab plane and 330 at 8° from the normal to the ac plane, with a harmonic mean of 26.3. Their density-of-states mass, that of one band with both spins which would hold as many carriers as all their valleys do, is 10.9 mₑ. At the edge's own wavevector, the next band of its spin lies 0.99 eV lower. Among the states within 0.1 eV of the edge, that vertical distance falls to about 0.79 eV. The other spin's edge lies about 0.59 eV lower.", "The gap of these bands, 1.58 eV, is well under HSE06's, 3.20, so their edges may be other states than the real ones, or have other shapes.", "The remaining notes are on the crystal's structure and ground state.", "Its volume ends 8% smaller and its cell's b ends 6% shorter than in the measured structure from which it began. The calculation leaves out thermal and zero-point expansion.", "The magnetic order is undecided, since the lowest states are too close to rank with confidence.", "The gap depends on the order: in r²SCAN+rVV10 and on the same k-points, another state, with opposed spins and no net moment, has a gap that is 0.08 eV wider."], "on_the_method": {"known_error": "We have no test on magnets or on crystals of molecules or on bands as narrow as its electrons' and holes', whose masses depend strongly on the functional, and whose real carriers often hop as small polarons."}}, "run_times": {"this_property": ["r²SCAN+rVV10 single point with band energies, 4 runs (23 atoms, 144 k-points, spin-polarised): from 30 s (bands at 110 k-points) to 73 s (bands at 320 k-points) on 16 vCPUs (AMD EPYC), summing to 3.3 min.", "BoltzTraP2, band interpolation and Boltzmann transport (23 atoms, 2 bands, 192 irreducible k-points): 3 s on 4 vCPUs (Intel Xeon).", "Together these used 53 vCPU-minutes."]}}